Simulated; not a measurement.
{"formula": "MnGeTeO6", "space_group": "P-31c", "property": "refractive index and optical absorption", "method": {"name": "r²SCAN+U by independent particles, moved to HSE06's gap, without excitons, local fields, phonons or spin–orbit coupling", "program": "dft", "known_error": "We have no test on magnets, and in our tests on 54 other crystals with direct gaps over 1.2 eV, it missed the refractive index measured below the gap by 3% on average."}, "notes": ["In a magnet one shift for all transitions is crude, and those within an ion's own shell, which colour many such crystals, are missing. If p, d or f levels of Te form a band edge, spin–orbit coupling mixes them, which can brighten a weak or forbidden transition, though not one that parity forbids, and can shrink the spread between polarisations.", "The onsets share the error of HSE06's gap. In our tests on eight chalcogenides of divalent manganese, HSE06 missed the measured gap by 0.3 eV on average, and was about 1 eV too narrow in the one oxide.", "The remaining notes are on the crystal's structure and ground state.", "In our tests on oxides of divalent Mn or Ni, the gap in r²SCAN with a U was mostly too narrow, by up to 1.8 eV.", "r²SCAN+U can choose the wrong magnetic order, or give one to a crystal that really has none."], "caution": "The crystal's structure or ground state is in some doubt; see the notes after the results.", "values": {"refractive_index_at_long_wavelengths": 1.91, "electronic_permittivity": 3.64, "refractive_index_at_589_nm": 1.94, "refractive_index_at_589_nm_by_polarisation": {"across c": 1.97, "along c": 1.9}, "birefringence_at_long_wavelengths": 0.068, "birefringence_at_589_nm": 0.07, "abbe_number": 36, "onset_of_direct_absorption_at_1_per_μm_eV": 4.1, "onset_above_band_gap_eV": 0.75, "onset_of_direct_absorption_at_10_per_μm_eV": 4.85, "direct_absorption_at_589_nm_per_μm": 0, "efficiency_of_an_ideal_solar_cell_0.5_μm_thick_by_direct_absorption_percent": 0.4}, "structure": {"cell": {"a": 5.012, "c": 9.389}, "sites": [["Mn", "2b", 0, 0, 0], ["Ge", "2c", "1/3", "2/3", 0.25], ["Te", "2d", "2/3", "1/3", 0.25], ["O", "12i", 0.0046, 0.3655, 0.1383]], "relaxed_in": "r²SCAN+U (U = 1.7 eV on Mn)", "starting_structure": "a calculated one from the Alexandria database"}, "ground_state": {"method": "r²SCAN+U", "program": "dft", "energy_above_hull_meV_per_atom": 0, "magnetic_order": "antiferromagnetic"}, "notes_on_the_results": {"notes": ["Every transition is moved up by 0.99 eV, which makes the least direct gap 3.35 eV, as in HSE06. That is also its band gap.", "The transition across r²SCAN+U's least direct gap, at Γ, is forbidden or nearly so: its Kane energy 2|p|²/m is under 0.01 eV. The first transition at that point whose mean Kane energy is 1 eV or more lies 1.28 eV higher.", "Direct absorption that is under 1 per μm, but can still matter in a thick piece, begins at the least direct gap of 3.35 eV.", "Some polarisation reaches 1 per μm at 3.94 eV, and at 4.13 eV all of them do, a spread of 0.18 eV. By axis, it is first reached at 4.13 eV across c and 3.94 eV along c.", "Up to 10 eV, the mean ε₂, smoothed by 0.1 eV, has peaks of 1.6 at 5.0 eV and 2.0 at 7.2 eV.", "The remaining notes are on the crystal's structure and ground state.", "In rougher runs, whose k-points may differ, another magnetic order lies only 1.4 meV per Mn above the one that is given, and has a gap in r²SCAN+U that is about 0.4 eV narrower."]}, "run_times": {"this_property": ["HSE06 single point with band energies (18 atoms, 48 k-points, bands at 2 k-points, spin-polarised): 43 s on 16 vCPUs (AMD EPYC).", "r²SCAN+U single point with independent-particle optics (18 atoms, 256 k-points, 139 bands, k·p interpolation between the k-points, spin-polarised): 47 s on 16 vCPUs (AMD EPYC).", "r²SCAN+U single point with independent-particle optics (18 atoms, 256 k-points, 1 k-point for the optics, 35 empty bands, spin-polarised): 25 s on 16 vCPUs (AMD EPYC).", "Together these used 31 vCPU-minutes."]}}